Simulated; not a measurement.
{"formula": "ZnBe2S3", "space_group": "Fdd2", "property": "infrared spectrum", "method": {"name": "r²SCAN, from the harmonic vibrations at Γ and the Born charges", "program": "dft", "known_error": "In our tests of r²SCAN on 200 measured infrared and Raman lines of 41 crystals, half of the frequencies were within 1.6% and nine in ten within 7%, soft ones worst, but no intensity was compared with a measurement."}, "notes": ["By symmetry, the optical modes are 17A2, seen in Raman spectra alone; and 16A1 + 18B1 + 18B2, seen in both Raman and infrared spectra.", "Only a few kinds of bond are examined in naming a mode's motion, so it may also stretch others.", "The lines are at their harmonic, transverse frequencies. Stability away from Γ wasn't calculated. Intensities are areas, averaged over directions and for a mole of the formula as it's written. A relative one has the largest as 100, and is null where symmetry forbids the line. Brackets give the direction of the field that is absorbed. Only the main shares of the kinetic energy are given.", "The remaining notes are on the crystal's structure and ground state.", "The gap in r²SCAN is typically 20 to 30% too narrow, by our tests."], "values": {"infrared_active_lines": 52, "strongest_line_cm-1": 518, "its_intensity_km_per_mol": 451, "total_intensity_km_per_mol": 3010, "highest_polar_longitudinal_frequency_cm-1": 622, "lines": [{"frequency_cm-1": 88, "symmetry": "A1 (∥ c)", "relative_intensity": 0, "raman_active": true, "kinetic_energy": "Zn 66%, S 31%"}, {"frequency_cm-1": 96, "symmetry": "B2 (∥ b)", "relative_intensity": 0, "raman_active": true, "kinetic_energy": "Zn 54%, S 40%"}, {"frequency_cm-1": 101, "symmetry": "B1 (∥ a)", "relative_intensity": 0, "raman_active": true, "kinetic_energy": "Zn 79%, S 20%"}, {"frequency_cm-1": 109, "symmetry": "A2", "relative_intensity": null, "raman_active": true, "kinetic_energy": "Zn 76%, S 23%"}, {"frequency_cm-1": 114, "symmetry": "A2", "relative_intensity": null, "raman_active": true, "kinetic_energy": "Zn 72%, S 25%"}, {"frequency_cm-1": 117, "symmetry": "B2 (∥ b)", "relative_intensity": 0, "raman_active": true, "kinetic_energy": "Zn 66%, S 30%"}, {"frequency_cm-1": 122, "symmetry": "B1 (∥ a)", "relative_intensity": 0, "raman_active": true, "kinetic_energy": "Zn 75%, S 23%"}, {"frequency_cm-1": 124, "symmetry": "A1 (∥ c)", "relative_intensity": 0, "raman_active": true, "kinetic_energy": "Zn 76%, S 22%"}, {"frequency_cm-1": 135, "symmetry": "A2", "relative_intensity": null, "raman_active": true, "kinetic_energy": "Zn 76%, S 21%"}, {"frequency_cm-1": 148, "symmetry": "A1 (∥ c)", "relative_intensity": 3, "raman_active": true, "kinetic_energy": "S 51%, Zn 36%"}, {"frequency_cm-1": 157, "symmetry": "B1 (∥ a)", "relative_intensity": 3, "raman_active": true, "kinetic_energy": "S 55%, Zn 33%"}, {"frequency_cm-1": 158, "symmetry": "B2 (∥ b)", "relative_intensity": 2, "raman_active": true, "kinetic_energy": "S 52%, Zn 36%"}, {"frequency_cm-1": 170, "symmetry": "B2 (∥ b)", "relative_intensity": 3, "raman_active": true, "kinetic_energy": "S 54%, Zn 33%"}, {"frequency_cm-1": 185, "symmetry": "A2", "relative_intensity": null, "raman_active": true, "kinetic_energy": "S 74%, Be 19%"}, {"frequency_cm-1": 188, "symmetry": "B1 (∥ a)", "relative_intensity": 1, "raman_active": true, "kinetic_energy": "S 74%, Be 19%"}, {"frequency_cm-1": 195, "symmetry": "A1 (∥ c)", "relative_intensity": 4, "raman_active": true, "kinetic_energy": "S 60%, Zn 24%, Be 16%"}, {"frequency_cm-1": 208, "symmetry": "A2", "relative_intensity": null, "raman_active": true, "kinetic_energy": "S 75%, Be 17%"}, {"frequency_cm-1": 214, "symmetry": "B1 (∥ a)", "relative_intensity": 0, "raman_active": true, "kinetic_energy": "S 81%, Be 18%"}, {"frequency_cm-1": 232, "symmetry": "B2 (∥ b)", "relative_intensity": 2, "raman_active": true, "kinetic_energy": "S 73%, Be 17%"}, {"frequency_cm-1": 233, "symmetry": "A2", "relative_intensity": null, "raman_active": true, "kinetic_energy": "S 77%, Be 18%"}, {"frequency_cm-1": 237, "symmetry": "B1 (∥ a)", "relative_intensity": 0, "raman_active": true, "kinetic_energy": "S 83%, Be 16%"}, {"frequency_cm-1": 252, "symmetry": "B1 (∥ a)", "relative_intensity": 4, "raman_active": true, "kinetic_energy": "S 79%"}, {"frequency_cm-1": 257, "symmetry": "B2 (∥ b)", "relative_intensity": 2, "raman_active": true, "kinetic_energy": "S 74%"}, {"frequency_cm-1": 259, "symmetry": "A1 (∥ c)", "relative_intensity": 0, "raman_active": true, "kinetic_energy": "S 76%, Be 17%"}, {"frequency_cm-1": 285, "symmetry": "B2 (∥ b)", "relative_intensity": 4, "raman_active": true, "kinetic_energy": "S 78%"}, {"frequency_cm-1": 294, "symmetry": "A1 (∥ c)", "relative_intensity": 0, "raman_active": true, "kinetic_energy": "S 70%, Zn 27%"}, {"frequency_cm-1": 303, "symmetry": "B1 (∥ a)", "relative_intensity": 6, "raman_active": true, "kinetic_energy": "S 75%, Zn 20%"}, {"frequency_cm-1": 308, "symmetry": "A2", "relative_intensity": null, "raman_active": true, "kinetic_energy": "S 79%, Zn 18%"}, {"frequency_cm-1": 316, "symmetry": "B2 (∥ b)", "relative_intensity": 0, "raman_active": true, "kinetic_energy": "S 92%"}, {"frequency_cm-1": 319, "symmetry": "B1 (∥ a)", "relative_intensity": 7, "raman_active": true, "kinetic_energy": "S 79%, Zn 19%"}, {"frequency_cm-1": 323, "symmetry": "A1 (∥ c)", "relative_intensity": 0, "raman_active": true, "kinetic_energy": "S 98%"}, {"frequency_cm-1": 325, "symmetry": "A2", "relative_intensity": null, "raman_active": true, "kinetic_energy": "S 97%"}, {"frequency_cm-1": 330, "symmetry": "A1 (∥ c)", "relative_intensity": 1, "raman_active": true, "kinetic_energy": "S 97%"}, {"frequency_cm-1": 331, "symmetry": "B1 (∥ a)", "relative_intensity": 2, "raman_active": true, "kinetic_energy": "S 81%, Zn 18%"}, {"frequency_cm-1": 331, "symmetry": "B2 (∥ b)", "relative_intensity": 3, "raman_active": true, "kinetic_energy": "S 86%"}, {"frequency_cm-1": 332, "symmetry": "A2", "relative_intensity": null, "raman_active": true, "kinetic_energy": "S 86%"}, {"frequency_cm-1": 333, "symmetry": "A1 (∥ c)", "relative_intensity": 4, "raman_active": true, "kinetic_energy": "S 86%"}, {"frequency_cm-1": 344, "symmetry": "B2 (∥ b)", "relative_intensity": 8, "raman_active": true, "kinetic_energy": "S 86%"}, {"frequency_cm-1": 349, "symmetry": "A2", "relative_intensity": null, "raman_active": true, "kinetic_energy": "S 83%"}, {"frequency_cm-1": 356, "symmetry": "A2", "relative_intensity": null, "raman_active": true, "kinetic_energy": "S 96%"}, {"frequency_cm-1": 357, "symmetry": "A1 (∥ c)", "relative_intensity": 11, "raman_active": true, "kinetic_energy": "S 87%"}, {"frequency_cm-1": 361, "symmetry": "B1 (∥ a)", "relative_intensity": 0, "raman_active": true, "kinetic_energy": "S 96%"}, {"frequency_cm-1": 362, "symmetry": "A1 (∥ c)", "relative_intensity": 5, "raman_active": true, "kinetic_energy": "S 93%"}, {"frequency_cm-1": 363, "symmetry": "A2", "relative_intensity": null, "raman_active": true, "kinetic_energy": "S 94%"}, {"frequency_cm-1": 364, "symmetry": "B2 (∥ b)", "relative_intensity": 0, "raman_active": true, "kinetic_energy": "S 95%"}, {"frequency_cm-1": 467, "symmetry": "B1 (∥ a)", "relative_intensity": 21, "raman_active": true, "kinetic_energy": "Be 83%, S 17%", "motion": "stretches Be–S"}, {"frequency_cm-1": 470, "symmetry": "B2 (∥ b)", "relative_intensity": 0, "raman_active": true, "kinetic_energy": "Be 81%, S 19%", "motion": "stretches Be–S"}, {"frequency_cm-1": 477, "symmetry": "A1 (∥ c)", "relative_intensity": 0, "raman_active": true, "kinetic_energy": "Be 81%, S 19%", "motion": "stretches Be–S"}, {"frequency_cm-1": 478, "symmetry": "A2", "relative_intensity": null, "raman_active": true, "kinetic_energy": "Be 78%, S 22%", "motion": "stretches Be–S"}, {"frequency_cm-1": 479, "symmetry": "B1 (∥ a)", "relative_intensity": 22, "raman_active": true, "kinetic_energy": "Be 83%, S 17%", "motion": "stretches Be–S"}, {"frequency_cm-1": 489, "symmetry": "B2 (∥ b)", "relative_intensity": 3, "raman_active": true, "kinetic_energy": "Be 86%", "motion": "stretches Be–S"}, {"frequency_cm-1": 495, "symmetry": "A1 (∥ c)", "relative_intensity": 19, "raman_active": true, "kinetic_energy": "Be 83%, S 17%", "motion": "stretches Be–S"}, {"frequency_cm-1": 501, "symmetry": "B1 (∥ a)", "relative_intensity": 37, "raman_active": true, "kinetic_energy": "Be 81%, S 19%", "motion": "stretches Be–S"}, {"frequency_cm-1": 513, "symmetry": "A2", "relative_intensity": null, "raman_active": true, "kinetic_energy": "Be 87%", "motion": "stretches Be–S"}, {"frequency_cm-1": 514, "symmetry": "B2 (∥ b)", "relative_intensity": 69, "raman_active": true, "kinetic_energy": "Be 83%, S 17%", "motion": "stretches Be–S"}, {"frequency_cm-1": 518, "symmetry": "A1 (∥ c)", "relative_intensity": 100, "raman_active": true, "kinetic_energy": "Be 81%, S 19%", "motion": "stretches Be–S"}, {"frequency_cm-1": 528, "symmetry": "B2 (∥ b)", "relative_intensity": 1, "raman_active": true, "kinetic_energy": "Be 96%", "motion": "stretches Be–S"}, {"frequency_cm-1": 532, "symmetry": "B1 (∥ a)", "relative_intensity": 55, "raman_active": true, "kinetic_energy": "Be 89%", "motion": "stretches Be–S"}, {"frequency_cm-1": 538, "symmetry": "B2 (∥ b)", "relative_intensity": 62, "raman_active": true, "kinetic_energy": "Be 83%, S 17%", "motion": "stretches Be–S"}, {"frequency_cm-1": 540, "symmetry": "A2", "relative_intensity": null, "raman_active": true, "kinetic_energy": "Be 84%, S 16%", "motion": "stretches Be–S"}, {"frequency_cm-1": 540, "symmetry": "B1 (∥ a)", "relative_intensity": 4, "raman_active": true, "kinetic_energy": "Be 87%", "motion": "stretches Be–S"}, {"frequency_cm-1": 555, "symmetry": "A1 (∥ c)", "relative_intensity": 75, "raman_active": true, "kinetic_energy": "Be 87%", "motion": "stretches Be–S"}, {"frequency_cm-1": 561, "symmetry": "B2 (∥ b)", "relative_intensity": 56, "raman_active": true, "kinetic_energy": "Be 90%", "motion": "stretches Be–S"}, {"frequency_cm-1": 563, "symmetry": "B1 (∥ a)", "relative_intensity": 60, "raman_active": true, "kinetic_energy": "Be 90%", "motion": "stretches Be–S"}, {"frequency_cm-1": 565, "symmetry": "A1 (∥ c)", "relative_intensity": 0, "raman_active": true, "kinetic_energy": "Be 94%", "motion": "stretches Be–S"}, {"frequency_cm-1": 565, "symmetry": "B2 (∥ b)", "relative_intensity": 5, "raman_active": true, "kinetic_energy": "Be 93%", "motion": "stretches Be–S"}, {"frequency_cm-1": 574, "symmetry": "A2", "relative_intensity": null, "raman_active": true, "kinetic_energy": "Be 87%", "motion": "stretches Be–S"}, {"frequency_cm-1": 598, "symmetry": "A2", "relative_intensity": null, "raman_active": true, "kinetic_energy": "Be 93%", "motion": "stretches Be–S"}, {"frequency_cm-1": 609, "symmetry": "B1 (∥ a)", "relative_intensity": 1, "raman_active": true, "kinetic_energy": "Be 85%", "motion": "stretches Be–S"}]}, "structure": {"cell": {"a": 7.148, "b": 21.424, "c": 10.031}, "sites": [["Zn", "16b", 0.0017, 0.1696, 0], ["Be", "8a", 0, 0, 0.0005], ["Be", "8a", 0, 0, 0.4999], ["Be", "16b", 0.0009, 0.1656, 0.4991], ["S", "16b", 0.0018, 0.2576, 0.1332], ["S", "16b", 0.0161, 0.4212, 0.6233], ["S", "16b", 0.0162, 0.0825, 0.6174]], "relaxed_in": "r²SCAN", "starting_structure": "a calculated one from the Alexandria database"}, "ground_state": {"method": "r²SCAN", "program": "dft", "energy_above_hull_meV_per_atom": 19, "magnetic_order": "none"}, "notes_on_the_results": {"notes": ["The Born charges, as means over directions and each element's atoms, are 1.89 for Zn, 1.74 for Be and −1.79 for S."]}, "run_times": {"this_property": ["r²SCAN DFPT Γ-point phonons, permittivity and Born charges with their ground state (24 atoms, 32 k-points, further k-points of its own for the field's response): 78 s on 16 vCPUs (AMD EPYC)."]}}